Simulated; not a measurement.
{"formula": "C4H2O4N2", "space_group": "P2_1/c", "property": "band gap", "method": {"name": "HSE06, without phonons or spin–orbit coupling, but for the values that name the coupling", "program": "dft", "known_error": ""}, "notes": ["HSE06's band edges were sought on its k-mesh, at points where the ground state's bands lie at or near their edges, and where its own levels pointed to a narrower gap. So a place that symmetry doesn't fix is usually taken from those bands, and is only rough.", "Coordinates of k are in the reciprocal axes of the conventional cell."], "values": {"band_gap_eV": 3.78, "gap_type": "indirect", "valence_top_at": "near k = (0.5, 0.42, 0)", "conduction_bottom_at": "zone-boundary point k = (0.5, 0, 0)", "least_direct_gap_eV": 3.81, "least_direct_gap_at": "zone-boundary point k = (0.5, 0, 0)", "band_gap_with_spin_orbit_eV": 3.78}, "structure": {"cell": {"a": 4.961, "b": 8.565, "c": 6.37, "beta": 123.19}, "sites": [["C", "4e", 0.1087, 0.1362, 0.437], ["C", "4e", 0.34, 0.0263, 0.6507], ["H", "4e", 0.3705, 0.6772, 0.3325], ["O", "4e", 0.2179, 0.2485, 0.3916], ["O", "4e", 0.3747, 0.555, 0.7268], ["N", "4e", 0.2113, 0.6021, 0.1926]], "relaxed_in": "r²SCAN+rVV10", "starting_structure": "a measured one from the Crystallography Open Database"}, "ground_state": {"method": "r²SCAN+rVV10", "program": "dft", "energy_above_hull_meV_per_atom": 145, "band_gap_eV": 2.49, "magnetic_order": "none"}, "notes_on_the_results": {"notes": ["Spin–orbit coupling doesn't change the gap in r²SCAN on this structure, and so is taken not to change HSE06's.", "The remaining notes are on the crystal's structure and ground state.", "Its volume ends 7% smaller than in the measured structure from which it began. The calculation leaves out thermal and zero-point expansion."]}, "run_times": {"this_property": ["HSE06 single point with band energies (24 atoms, 48 k-points, bands at 5 k-points): 17 s on 16 vCPUs (AMD EPYC).", "r²SCAN single point (24 atoms, 48 k-points): 9 s on 4 vCPUs (Intel Xeon).", "r²SCAN single point (24 atoms, 168 k-points): 8 s on 16 vCPUs (AMD EPYC).", "r²SCAN single point with band energies (24 atoms, 48 k-points, bands at 102 k-points): 10 s on 16 vCPUs (AMD EPYC).", "r²SCAN single point with band energies, 2 runs (24 atoms, 48 k-points): 10 s (bands at 11 k-points) and 12 s (bands at 9 k-points) on 4 vCPUs (AMD EPYC).", "r²SCAN+SOC single point with band energies (24 atoms, 48 k-points, with a search for the band edges over many further k-points): 14 s on 16 vCPUs (AMD EPYC).", "Together these used 15 vCPU-minutes.", "Of these, the runs added for a study of the band edges with spin–orbit coupling (methods run: r²SCAN, r²SCAN+SOC) used 11 vCPU-minutes.", "A calculation may also rest on runs that weren't added for it."]}}